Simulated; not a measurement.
{"formula": "Cs4KCuO2S", "space_group": "P4/mmm", "property": "orbital make-up of the electronic states", "method": {"name": "r²SCAN+rVV10, with Löwdin's projections of the states", "program": "our DFT code", "known_error": "In our tests on 61 crystals, our DFT code and VASP agreed within 0.05 eV on a centre and 1 point on a share nine times in ten, but another choice of orbitals often changes a share by 10 to 60% of itself, and typically moves a centre by 0.1 eV, or by 0.3 for an early metal's d and 0.7 for a metal's p."}, "notes": ["Our DFT code projects the states on free atoms' orbitals, made orthogonal by Löwdin's method, and our own script averages over energy, so counts and shares are approximate.", "A shell's centre is the mean energy of the middle 80% of its filled states, over all its element's atoms, and its marks are the means around their 10% and 90% points. Its count includes its share of the bonds, so a formally empty shell has one too.", "What a shell has below the lowest energy that is counted, as in the 2s bands of N, O and F, is left out, so its count can be short.", "Energies are from the valence-band top, and states are counted down to −12 eV, or −17 for Cs 5p and K 3p. A shell may have gaps between its marks, so its centre is a mean and needn't be a level. Weight in a distant band can pull a mark far out, and the centre too.", "The shares of the highest filled and the lowest empty state are means over any states that are degenerate with them. Those within 0.3 eV can differ, since a flatter band nearby can outweigh that state.", "The empty d shell of Cs isn't projected on, so the other atoms' shares take in part of that weight.", "These states are calculated without spin–orbit coupling, which would split Cs 5p.", "The remaining notes are on the crystal's structure and ground state.", "r²SCAN binds monovalent Cu in oxides too weakly against divalent Cu and the metal, by about 0.1 eV for each Cu atom in our test against measurement. So it makes Cu₂O unstable against CuO and Cu, though the real one is stable.", "r²SCAN+rVV10 puts Cu's and Ag's filled d levels too high, so such a compound's gap is typically 0.6 to 1.1 eV too narrow, and can close."], "caution": "Some of these results are doubtful; see the notes after them.", "structure": {"cell": {"a": 5.834, "c": 8.654}, "sites": [["Cs", "4i", 0, 0.5, 0.2525], ["K", "1a", 0, 0, 0], ["Cu", "1b", 0, 0, 0.5], ["O", "2g", 0, 0, 0.2941], ["S", "1c", 0.5, 0.5, 0]], "relaxed_in": "r²SCAN+rVV10", "starting_structure": "a calculated one from the Open Quantum Materials Database"}, "values": {"filled_shells": {"Cs 5p": {"electrons_per_atom": 5.9, "centre_eV": -9.34, "lower_mark_eV": -9.7, "upper_mark_eV": -8.9}, "K 3p": {"electrons_per_atom": 5.9, "centre_eV": -15.14, "lower_mark_eV": -15.3, "upper_mark_eV": -14.8}, "Cu 3d": {"electrons_per_atom": 9.5, "centre_eV": -1.97, "lower_mark_eV": -3.6, "upper_mark_eV": -0.3}, "O 2p": {"electrons_per_atom": 5.3, "centre_eV": -2.28, "lower_mark_eV": -4.2, "upper_mark_eV": -0.3}, "S 3p": {"electrons_per_atom": 5.4, "centre_eV": -1.5, "lower_mark_eV": -1.7, "upper_mark_eV": -1.3}}, "shares_within_0.3_eV_of_the_valence_band_top_percent": {"O 2p": 55, "Cu 3d": 40, "the rest": 5}, "shares_within_0.3_eV_of_the_conduction_band_bottom_percent": {"O 2p": 3, "S 3p": 3, "Cu 3d": 2, "the rest": 91}, "shares_of_the_highest_filled_state_percent": {"O 2p": 60, "Cu 3d": 37, "the rest": 4}, "shares_of_the_lowest_empty_state_percent": {"Cu 3d": 10, "O 2p": 4, "the rest": 86}}, "ground_state": {"method": "r²SCAN+rVV10", "program": "our DFT code", "energy_above_hull_meV_per_atom": 48, "magnetic_order": "none"}, "notes_on_the_results": {"notes": ["The highest energy at which Cs 5p holds most of the states is −8.70 eV, and the next band begins 4.10 eV above that. The highest energy at which K 3p holds most of the states is −14.75 eV, and the next band begins 3.15 eV above that.", "The rest of the states lies in shells that aren't named, such as most elements' outer s, or in no orbital, as between the atoms. At the conduction-band bottom it is so large that the named shells are a poor description. Most metals' empty p shells aren't projected on, so their neighbours' counts and shares take in part of that weight."]}, "run_times": {"this_property": ["Our DFT code, r²SCAN+rVV10 single point with density of states (9 atoms, 75 k-points, 700-point k-mesh for the density of states): 21 s on 16 vCPUs (Intel Xeon)."]}}